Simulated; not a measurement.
{"formula": "Ba3EuIr2O9", "space_group": "C2/c", "property": "Mössbauer parameters", "of": {"nucleus": "151Eu"}, "method": {"name": "r²SCAN", "program": "dft", "known_error": "In our tests its isomer shifts missed 26 measured ones by 1.3 mm/s on average, of a range of 14."}, "notes": ["The parameters are for atoms at rest. Velocities are for the γ ray of 21.54 keV. The coupling is eQVzz, for the ground level's tabulated quadrupole moment Q of +903 mb (Stone, IAEA, INDC(NDS)-0833, 2021).", "The isomer shift is against EuF₃, from the density at the nucleus by a straight line that is fitted to the measured shifts of 26 sites. It spreads the shifts of Eu(II) about half as widely again as they are measured. For Eu(III) it has held only in oxides and a fluoride. Beside Cl and Br, r²SCAN left that ion partly divalent, and its shift 4 mm/s too low. We haven't compared this nucleus's calculated couplings with measured ones.", "Spin–orbit coupling is left out, which can move the gradients at and beside Eu and Ir. In our tests it moved some heavy elements' by next to nothing, and Bi's in Bi₂Se₃ by over half.", "The gradients are those of the magnetic state, whose order, uneven filling of the orbitals or slight distortion can give a site a gradient or an asymmetry that the structure's symmetry forbids.", "In a metal, Eu that is really trivalent or of intermediate valence can come out too nearly divalent, with a shift that is several mm/s too low.", "The remaining notes are on the crystal's structure and ground state.", "r²SCAN can make the volume of a compound of divalent Eu 5% too small. It also binds trivalent Eu too weakly, by about 0.6 eV for each Eu atom beyond its usual error, in our test against measurement.", "r²SCAN can choose the wrong magnetic order in a metal."], "caution": "The crystal's structure or ground state is in some doubt; see the notes after the results.", "structure": {"cell": {"a": 5.927, "b": 10.255, "c": 14.679, "beta": 91.03}, "sites": [["Ba", "4e", 0, 0.0012, 0.25], ["Ba", "8f", 0.0029, 0.3337, 0.5945], ["Eu", "4a", 0, 0, 0], ["Ir", "8f", 0.0078, 0.3335, 0.1656], ["O", "4e", 0, 0.4916, 0.25], ["O", "8f", 0.0187, 0.1786, 0.0895], ["O", "8f", 0.2135, 0.4115, 0.417], ["O", "8f", 0.2359, 0.2546, 0.2558], ["O", "8f", 0.2501, 0.0892, 0.9044]], "relaxed_in": "r²SCAN", "starting_structure": "a guess, made by putting other elements into another crystal's structure, and relaxing or resizing it with learned potentials"}, "values": {"sites": {"Eu": {"isomer_shift_mm_per_s": 0.6, "quadrupole_coupling_mm_per_s": null}}}, "ground_state": {"method": "r²SCAN", "program": "dft", "energy_above_hull_meV_per_atom": 2, "magnetic_order": "ferromagnetic"}, "notes_on_the_results": {"notes": ["At Eu the calculation gives a quadrupole coupling eQVzz of −1.78 mm/s, from Vzz = −1.42 at 47° to its shortest bond (to O) and η = 0.64, with Vzz in 10²¹ V/m².", "No quadrupole coupling is given as a value, since the f shell isn't half full, and this calculation can't be relied on for which of its orbitals are filled.", "No hyperfine field is given, since in our tests at Eu and Gd its contact part was 3 to 8 times the whole measured field.", "The remaining notes are on the crystal's structure and ground state.", "Its Eu has a moment of about 6 μB, which marks it as trivalent, or nearly so. The real trivalent ion has no moment in its ground state, since its orbital moment, which is left out here, cancels its spin. r²SCAN also puts its one empty majority-spin 4f level at or just above the Fermi level, which closes any real gap or makes it far too narrow.", "r²SCAN puts europium's filled 4f states too high, which often closes a gap, and then makes its magnetic order unreliable. In that functional the crystal's electrons nearly fill whole bands, so the real one may well be a semiconductor.", "Spin–orbit coupling takes the ground state's density of states at the Fermi level from 0.26 to 0.38 per eV per atom."]}, "run_times": {"this_property": ["r²SCAN single point with electric field gradients, 2 runs (30 atoms, spin-polarised): 4.1 min (120 k-points) and 8.0 min (252 k-points) on 16 vCPUs (Intel Xeon)."]}}